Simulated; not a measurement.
{"formula": "Na2CaNpF8", "space_group": "I-4m2", "property": "magnetic ground state among collinear orders", "method": {"name": "r²SCAN+U (U = 1 eV on Np)", "program": "dft", "known_error": "Our tests don't give its error for the magnetic order of a compound of Np or Pu, and it can choose the wrong order, or give one to a crystal that really has none."}, "notes": ["The moments are spins alone, and a site's is that within a sphere whose radius is about 0.4 of its atom's shortest bond.", "The values with spin–orbit coupling rest on a further run, with no atom moved and the spins started along c. All the others leave it out. A small change in an actinide's spin doesn't show that the coupling matters little.", "The moments on neptunium are the spins alone, without the orbital moment, which opposes the spin and is usually as large or larger. The real moments on neptunium, and their order, may be quite different, or they may vanish.", "With spin–orbit coupling a gap in r²SCAN+U is usually too narrow, so it needn't be nearer the real one than the gap without."], "caution": "Some of these results are doubtful; see the notes after them.", "structure": {"cell": {"a": 5.455, "c": 10.857}, "sites": [["Na", "2a", 0, 0, 0], ["Na", "2c", 0, 0.5, 0.25], ["Ca", "2b", 0, 0, 0.5], ["Np", "2d", 0, 0.5, 0.75], ["F", "16j", 0.2355, 0.2564, 0.628]], "relaxed_in": "r²SCAN+U (U = 1 eV on Np)", "starting_structure": "a calculated one from the Alexandria database"}, "values": {"magnetic_order": "ferromagnetic", "kind_of_order_is_decided_in_this_method": false, "net_moment_μB_per_formula_unit": 3.0, "magnetisation_T": 0.22, "site_moments_μB": {"Np": 2.64}, "with_spin_orbit": {"sizes_of_spin_moments_μB": {"Np": 2.52}, "net_spin_moment_μB_per_formula_unit": 2.88}, "without_it_on_the_same_k_points": {"sizes_of_spin_moments_μB": {"Np": 2.64}, "net_spin_moment_μB_per_formula_unit": 3.0}, "list_of_orders": [{"order": "spins opposed in all of the Np–Np pairs at 5.45 Å and half at 6.66 Å", "energy_meV_per_magnetic_atom": -0.1}, {"order": "spins opposed in none of the Np–Np pairs at 5.45 Å and all at 6.66 Å", "energy_meV_per_magnetic_atom": -0.1}, {"order": "parallel spins", "energy_meV_per_magnetic_atom": 0}, {"order": "spins opposed in half of the Np–Np pairs at 5.45 Å and half at 6.66 Å", "energy_meV_per_magnetic_atom": 0.1}]}, "ground_state": {"method": "r²SCAN+U", "program": "dft", "energy_above_hull_meV_per_atom": 0}, "notes_on_the_results": {"notes": ["By their coarse meshes of k-points, the list's energies can be several meV off.", "The lowest orders that were compared lie within 1 meV per magnetic atom of each other, so in this method the crystal would order only below about 10 K, if at all, unless other pairs of spins couple more strongly.", "The magnetic order is undecided, since the lowest states are too close to rank with confidence. One of them has opposed spins and no net moment, and the values are for another.", "No state is clearly lower than this one, of those found from five collinear starts. The list's distances and energies, per Np, are from rougher runs with fewer k-points, on the structure relaxed from parallel spins. With the full k-points, and relaxed only where that promised a gain, the best other state lies 0.1 meV per Np lower. That is so slight that parallel spins are shown by convention. The list leaves out the state without moments, which lies at +3157.", "The electrons with a U may settle in several states, and this is the lowest that a search found in this cell."]}}